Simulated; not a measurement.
{"formula": "Pm6CrSi2S14", "space_group": "P1", "property": "band gap", "method": {"name": "HSE06, without phonons or spin–orbit coupling", "program": "our DFT code", "known_error": "In our tests on 44 magnetic insulators of 3d metals, HSE06 missed the measured gap, mostly an edge of absorption, by 0.7 eV on average, and was usually too wide."}, "notes": ["Whether the gap is direct is judged in the zone of the magnetic cell, which is twice as large as the crystal's primitive cell and folds its bands.", "Real 4f levels can lie within the gap, and absorb light below it.", "HSE06 can open a false gap in a magnetic chalcogenide, pnictide or intermetallic compound of V, Cr, Fe, Co or Ni that is really a metal, or make a real gap far too wide: in one of our tests three times the measured one.", "The remaining notes are on the crystal's structure and ground state.", "Pm is calculated as trivalent, with its 4f electrons held in the core, so their moment and levels are left out. Its PAW file is pslibrary's, regenerated with an added f projector that was set by agreement with VASP.", "r²SCAN can choose the wrong magnetic order, or give one to a crystal that really has none."], "caution": "The crystal's structure or ground state is in some doubt; see the notes after the results.", "values": {"band_gap_eV": 1.55, "gap_type": "indirect", "least_direct_gap_eV": 1.61}, "structure": {"cell": {"a": 5.702, "b": 10.033, "c": 10.146, "alpha": 119.33, "beta": 90.39, "gamma": 90.04}, "sites": [["Pm", "1a", 0, 0, 0], ["Pm", "1a", 0.0006, 0.4114, 0.5132], ["Pm", "1a", 0.0037, 0.8878, 0.4069], ["Pm", "1a", 0.495, 0.1224, 0.7642], ["Pm", "1a", 0.4969, 0.6447, 0.8702], ["Pm", "1a", 0.4993, 0.5303, 0.2756], ["Cr", "1a", 0.7325, 0.7662, 0.6364], ["Si", "1a", 0.0821, 0.4348, 0.9702], ["Si", "1a", 0.5897, 0.0979, 0.3059], ["S", "1a", 0.2224, 0.1005, 0.3085], ["S", "1a", 0.2245, 0.3573, 0.7501], ["S", "1a", 0.227, 0.2868, 0.0443], ["S", "1a", 0.2274, 0.657, 0.1121], ["S", "1a", 0.4824, 0.9357, 0.8971], ["S", "1a", 0.5001, 0.8464, 0.4801], ["S", "1a", 0.5014, 0.5268, 0.5554], ["S", "1a", 0.7152, 0.4319, 0.9682], ["S", "1a", 0.7322, 0.2442, 0.2292], ["S", "1a", 0.732, 0.8759, 0.1645], ["S", "1a", 0.7334, 0.1759, 0.5262], ["S", "1a", 0.9643, 0.0047, 0.724], ["S", "1a", 0.965, 0.6829, 0.7925], ["S", "1a", 0.9827, 0.5977, 0.3792]], "relaxed_in": "r²SCAN", "starting_structure": "a guess, made by putting other elements into another crystal's structure, and relaxing or resizing it with learned potentials"}, "ground_state": {"method": "r²SCAN", "program": "our DFT code", "energy_above_hull_meV_per_atom": 0, "band_gap_eV": 0.52, "magnetic_order_without_4f_moments": "antiferromagnetic"}, "notes_on_the_results": {"notes": ["The remaining notes are on the crystal's structure and ground state.", "The crystal's relaxation began in space group P3 with 23 atoms in the primitive cell, and didn't keep that symmetry."]}, "run_times": {"this_property": ["Our DFT code, HSE06 single point with band energies (46 atoms, 8 k-points, bands at 7 k-points, spin-polarised): 52 min on 32 vCPUs (Intel Xeon)."]}}